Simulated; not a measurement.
{"formula": "PdSeO4", "space_group": "C2/c", "property": "band gap under pressure", "method": {"name": "r²SCAN, from cells of slightly less and more volume with the shape and atoms relaxed, at 0 K", "program": "dft", "known_error": "In our tests of r²SCAN on nine mostly stiff crystals without moments, the gap's dE/d ln V was on average 1.0 eV from the measured one and its dE/dP 7 meV per GPa, though a soft crystal's error per GPa can be many times that."}, "notes": ["The remaining notes are on the crystal's structure and ground state.", "In our tests on compounds of Rh, Ir, Pd, Pt or Au with oxygen or a halogen, the gap in r²SCAN was typically 30 to 50% narrower than HSE06's, which may itself be too wide."], "caution": "Some of these results are doubtful; see the notes after them.", "values": {"gap_slope_with_pressure_meV_per_GPa": null, "gap_slope_with_log_volume_eV": null, "least_direct_gap_slope_with_log_volume_eV": -0.75, "hydrostatic_bulk_modulus_GPa": 13.6}, "structure": {"cell": {"a": 7.961, "b": 5.883, "c": 7.925, "beta": 96.81}, "sites": [["Pd", "4c", 0.25, 0.25, 0], ["Se", "4e", 0, 0.0712, 0.25], ["O", "8f", 0.0186, 0.2311, 0.0799], ["O", "8f", 0.1766, 0.0809, 0.7827]], "relaxed_in": "r²SCAN", "starting_structure": "a calculated one from the Materials Project"}, "ground_state": {"method": "r²SCAN", "program": "dft", "energy_above_hull_meV_per_atom": 77, "band_gap_eV": 1.68, "magnetic_order": "none"}, "notes_on_the_results": {"notes": ["With 2% less and more volume (steps of 0.02 in ln V), and the shape and atoms relaxed, the pressure changes by +0.28 and −0.27 GPa, which is a bulk modulus of 13.6 GPa. Each 1% of volume changes a by −0.40%, b by 1.70% and c by −0.23%, and the angles too.", "The r²SCAN gap changes by −21 meV when squeezed and by −6 meV when stretched. Those make no single slope, as the top of the valence bands moves to another k-point when stretched. The squeezed side alone gives a dE/d ln V of 1.04 eV and the stretched side −0.29, and neither counts as a result.", "The least direct gap changes by +13 meV when squeezed and by −17 meV when stretched, so its dE/d ln V is −0.75 eV and its dE/dP is 55.0 meV per GPa.", "A slope of under 1 eV in the volume is within the method's error, so even its sign is unsure.", "The remaining notes are on the crystal's structure and ground state.", "Learned potentials relaxed some other structures of this formula and put them higher, and DFT didn't calculate them, so one may still be lower."]}, "run_times": {"this_property": ["r²SCAN relaxation in a fixed cell, 7 runs (12 atoms, 240 k-points): from 12 s (1 step) to 21 s (4 steps) on 16 vCPUs (AMD EPYC), summing to 1.9 min.", "r²SCAN single point with band energies, 3 runs (12 atoms, bands at 57 k-points): from 11 s (63 k-points) to 12 s (48 k-points) on 4 vCPUs (AMD EPYC), summing to 35 s.", "Together these used 33 vCPU-minutes."]}}